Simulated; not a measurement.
{"title": "Diffusion of Sn through MoP, by P vacancies", "series": ["Guests in MoP, on the P site", "Sn in conducting borides, oxides and phosphides, on a non-metal's site"], "method": "Plane-wave PAW DFT in our DFT code, in a neutral periodic cell of the ideal crystal, of fixed size, at 0 K, with no zero-point energy or spin–orbit coupling. The learned potential PET-OMat-S 1.0 proposed starting structures, and gives none of the values. r²SCAN relaxed them with quicker settings: a 2×2×2 k-mesh, a smearing of 0.2 eV, coarser grids, larger cores for a host's late metals, and plane waves that fade out around 390 eV. r²SCAN's energies are single points at those structures, on a 5×5×5 mesh (interpolated from a coarser one) with that cutoff at 450 eV and a search for lower electronic and magnetic states, and are extrapolated from a smearing of 0.1 eV to none. PBEsol, RPBE and optB86b-vdW gave single points on the coarse mesh, with spin only where r²SCAN has moments and with those structures stretched to each one's own lattice, and take r²SCAN's correction for the mesh.", "search": "The potential found 16 forms and tried 95 paths between them. r²SCAN then made 21 relaxations, screened the saddles that could matter by single points, and made 9 climbing-image elastic bands, from bent starts. No saddle's vibrations were calculated. The search allows one vacancy, within 5.8 Å of the guest, and at most one host atom on a wrong site, so it leaves out clusters of vacancies. This is diffusion through the perfect lattice, while in a real film grain boundaries are often much faster.", "definitions": "The migration barrier is the highest saddle of the lowest path found on which the guest can travel without end, over the defect's lowest form. The pair has to travel as a whole, so the vacancy must also get round the guest, or leave it and come back. A binding energy is positive where the two attract. The activation energies are the highest saddle over the lone guest on its site, with and without the cost of making the vacancy, and hold at low temperature while few guests are paired. But where a vacancy costs less than the binding energy, most guests on these sites are paired in equilibrium, so the one with equilibrium vacancies counts from the pair, and equals the migration barrier. Clusters aren't allowed for. A guest that prefers another sort of site has to pay that difference too. A removed host atom goes to a reservoir at either of two limits. Each is where the host meets that pure element (body-centred cubic Mo; black P) or, if that comes first, where the other element's vacancies cost nothing. Each method has its own limits, which are named as in r²SCAN. These are outer bounds, which ignore antisites, the host's other compounds and any that the guest would form. A relaxation volume is by how much the defect would swell the crystal at a fixed shape (which the bulk modulus also assumes), and directions are on the conventional cell's three axes.", "known_errors": "Against measurements, the main method's activation energies with equilibrium vacancies, taken at a pure element's chemical potential or midway between the two and not at these records' narrower limits, were 51% off on average (2.25 eV, and at worst 101% too high, for Mo in MoSi₂) for 10 cases in TiC, ZrC, NbC, NiAl, MoSi₂, TiSi₂, CoSi₂ and TiN, and 9 were too high. That misses our mark for the values. The other functionals erred alike. The cell's size and the search's limits explain a part. The rest, which wasn't tested, is probably that real samples are off stoichiometry, and diffuse by clusters of defects or along boundaries. So diffusion in a real film may be many decades faster. The barrier wasn't checked apart from the other terms. In tests, a final mesh 1.6 times as dense moved 9 barriers by 0.01 eV on average (0.4% of their size, and 0.03 eV at most), and 21 vacancies' formation energies by 0.03 eV on average (1.4% of their size, and 0.13 eV at most). Cells of twice the size moved 14 barriers by 0.09 eV on average (3.0% of their size, and 0.39 eV at most), and 12 vacancies' formation energies by 0.07 eV on average (2.3% of their size, and 0.29 eV at most). VASP in our DFT code's place moved 7 barriers by 0.01 eV on average (0.3% of their size, and 0.02 eV at most), and 4 vacancies' formation energies by 0.01 eV on average (0.3% of their size, and 0.02 eV at most). The search can miss a lower path or form. Of 53 routes that a test searched again, twice as hard and with other potentials, 4 ended with a saddle or a resting form over 0.1 eV lower, and 2 with one that much higher, by up to 23% of the barrier. Binding energies are less sure in proportion. The denser mesh moved 7 of them by 0.03 eV on average (9% of their size, and 0.06 eV at most), and the larger cells moved 10 by 0.04 eV (10%, and 0.14 eV at most).", "host": {"name": "MoP", "structure": "WC type", "space_group": "P-6m2 (187)", "r²SCAN lattice constants, Å": [3.236, 3.236, 3.181], "r²SCAN bulk modulus, GPa": 233, "supercell": "128 sites, at least 12.73 Å from their images", "formation energy, eV per atom": {"r²SCAN": -0.71, "PBEsol": -0.76, "RPBE": -0.63, "optB86b-vdW": -0.69}, "r²SCAN mean Bader charges, e": {"Mo": 0.81, "P": -0.81}, "r²SCAN chemical potentials, in eV from the pure elements'": {"Mo-rich": {"Mo": 0.0, "P": -1.41}, "P-rich": {"Mo": -1.41, "P": 0.0}}}, "values": {"migration barrier, eV": {"r²SCAN": 2.17, "PBEsol": 2.17, "RPBE": 2.06, "optB86b-vdW": 2.13}, "vacancy's formation energy, eV": {"against pure P": {"r²SCAN": 3.21, "PBEsol": 3.21, "RPBE": 2.8, "optB86b-vdW": 3.13}, "Mo-rich": {"r²SCAN": 1.79, "PBEsol": 1.69, "RPBE": 1.54, "optB86b-vdW": 1.76}, "P-rich": {"r²SCAN": 3.21, "PBEsol": 3.21, "RPBE": 2.8, "optB86b-vdW": 3.13}}, "activation energy with equilibrium vacancies, eV": {"Mo-rich": {"r²SCAN": 3.87, "PBEsol": 3.77, "RPBE": 3.52, "optB86b-vdW": 3.81}, "P-rich": {"r²SCAN": 5.28, "PBEsol": 5.3, "RPBE": 4.78, "optB86b-vdW": 5.18}}, "binding energy of the lowest pair, eV": {"r²SCAN": 0.09, "PBEsol": 0.08, "RPBE": 0.08, "optB86b-vdW": 0.08}, "activation energy at a fixed concentration of vacancies, eV": {"r²SCAN": 2.08, "PBEsol": 2.09, "RPBE": 1.98, "optB86b-vdW": 2.05}, "r²SCAN binding energy of a pair 5.6 Å apart, eV": 0.09, "the path's highest hop that moves the guest": {"in which": "the guest moves 3.07 Å", "its top over the lowest pair, eV": {"r²SCAN": 2.17, "PBEsol": 2.17, "RPBE": 2.06, "optB86b-vdW": 2.13}}, "directions": "That barrier is for travel within the (0 0 1) plane or any equivalent. A vacancy that goes further than 5.8 Å from the guest wasn't tried, and might open more directions at that barrier.", "migration barrier in all three dimensions (an upper bound), eV": {"r²SCAN": 3.93, "PBEsol": 4.21, "RPBE": 3.68, "optB86b-vdW": 3.97}, "agreement": "r²SCAN, PBEsol, RPBE and optB86b-vdW put the migration barrier from 2.06 to 2.17 eV, a spread of 5% of r²SCAN's value."}, "rates": {"about": "Each is log₁₀ of a rate in s⁻¹, as ν exp(−E/kT) with that functional's energy. ν is 3 THz, the frequency in a sine-shaped well of the limiting hop's r²SCAN height, length and mass. That leaves out the entropy and the number of equivalent hops, which can add two or more decades, and an error of 0.1 eV is 0.75 decades at 400 °C.", "one pair's passages over the highest saddle": {"100 °C": {"r²SCAN": -16.8, "PBEsol": -16.8, "RPBE": -15.4, "optB86b-vdW": -16.3}, "400 °C": {"r²SCAN": -3.8, "PBEsol": -3.8, "RPBE": -3.0, "optB86b-vdW": -3.5}, "800 °C": {"r²SCAN": 2.3, "PBEsol": 2.3, "RPBE": 2.8, "optB86b-vdW": 2.5}}}, "the lowest form, in r²SCAN": {"form": "The guest is on a site of P, 0.02 Å from its centre. Empty site: P (5.6 Å from the guest).", "guest's nearest atoms' distances, Å": {"Mo": [2.61, 2.61, 2.61, 2.61, 2.61, 2.61], "P": [3.13, 3.13, 3.25, 3.25, 3.28, 3.28, 3.29, 3.29]}, "guest's Bader charge, e": 0.06, "guest's Bader volume, Å³": 17.2, "guest's moment, μB": 0.0, "relaxation volume, Å³": 4.7, "atoms around the guest (x y z from it, Å)": "Mo 1.74 1.01 -1.66; Mo 1.74 1.01 1.66; Mo -1.76 0.99 1.66; Mo -1.76 0.99 -1.66; Mo -0.02 -2.02 -1.66; Mo -0.02 -2.02 1.66; P -0.01 0.00 -3.13; P -0.01 0.00 3.13; P 1.60 -2.83 0.00; P -1.65 2.81 0.00; P 3.28 0.05 0.00; P 1.68 2.82 0.00; P -1.64 -2.85 0.00; P -3.29 0.00 0.00"}, "the highest saddle, in r²SCAN": {"on a hop in which": "the guest moves 3.07 Å", "guest's nearest atoms' distances, Å": {"Mo": [2.47, 2.47, 2.69, 2.69, 2.69, 2.7], "P": [2.48]}, "guest's Bader charge, e": -0.02, "guest's Bader volume, Å³": 18.7, "guest's moment, μB": 0.0, "relaxation volume, Å³": 7.6, "atoms around the guest (x y z from it, Å)": "Mo 0.00 1.70 -1.79; Mo 0.00 1.70 1.79; P -0.01 -2.48 0.00; Mo 1.60 -1.41 1.64; Mo 1.60 -1.41 -1.64; Mo -1.61 -1.41 1.64; Mo -1.61 -1.41 -1.64; P -0.01 3.37 0.00"}, "path": {"about": "Energies here are r²SCAN's with the quicker settings, over form A, which is the lowest with the final ones. These hops can be repeated without end, and each round advances the guest by 2.8 Å along [1 -1 0] on average.", "forms": {"A": {"energy, eV": 0.0, "form": "The guest is on a site of P, 0.02 Å from its centre. Empty site: P (5.6 Å from the guest)."}, "B": {"energy, eV": 1.63, "form": "The guest is on a site of P, 0.09 Å from its centre. Empty or shared sites: P (3.1 Å from the guest), P (5.5 Å from the guest). An atom of P (3.9 Å from the guest) lies off the sites, 2.31 Å from an atom of Mo."}, "C": {"energy, eV": 0.03, "form": "The guest is on a site of P, 0.09 Å from its centre. Empty site: P (3.2 Å from the guest)."}, "D": {"energy, eV": 0.1, "form": "The guest is on a site of P, 0.0 Å from its centre. Empty site: P (5.6 Å from the guest)."}}, "hops": [{"from": "A", "to": "B", "in which": "an atom of P moves 1.75 Å", "top, eV": 1.9}, {"from": "B", "to": "C", "in which": "an atom of P moves 1.61 Å", "top, eV": 1.8}, {"from": "C", "to": "D", "in which": "an atom of P moves 3.1 Å", "top, eV": 1.99}, {"from": "D", "to": "C", "in which": "an atom of P moves 3.1 Å", "top, eV": 1.99}, {"from": "C", "to": "C", "in which": "the guest moves 3.07 Å", "top, eV": 2.15}, {"from": "C", "to": "B", "in which": "an atom of P moves 1.61 Å", "top, eV": 1.8}, {"from": "B", "to": "A", "in which": "an atom of P moves 1.75 Å", "top, eV": 1.9}]}, "run_times": ["r²SCAN relaxation of the perfect supercell, in our DFT code (128 atoms): 72 s on 16 vCPUs (AMD EPYC).", "r²SCAN single points at the full cutoff, on the fine mesh with a search for lower electronic states, and on the coarse mesh, in our DFT code (128 atoms): 1,116 s on 16 vCPUs (Intel Xeon).", "single points in PBEsol, RPBE, optB86b-vdW, in our DFT code, 2 runs (127 to 128 atoms): 131 to 181 s each on 8 vCPUs (AMD EPYC).", "relaxations of a reference crystal or molecule in each functional, in our DFT code, 8 runs (1 to 8 atoms): 5 to 62 s each on 8 vCPUs (AMD EPYC).", "a search for forms and paths with the learned potential PET-OMat-S 1.0, which only proposes structures (127 atoms): 946 s on 8 vCPUs (AMD EPYC).", "a stretch of the search for the lowest path, which is many r²SCAN relaxations and elastic bands, in our DFT code (127 atoms): 206 s on one H100.", "r²SCAN single points at the full cutoff, on the fine mesh with a search for lower electronic states, and on the coarse mesh, in our DFT code, 7 runs (127 to 128 atoms): 33 to 57 s each on one H100.", "single points in PBEsol, RPBE, optB86b-vdW, in our DFT code, 2 runs (127 to 128 atoms): 12 to 41 s each on one H100.", "a search for single sites' forms with the learned potential PET-OMat-S 1.0, which only proposes structures, 2 runs (127 to 128 atoms): 65 to 295 s each on 4 vCPUs (AMD EPYC).", "r²SCAN relaxations of one site, in our DFT code, 2 runs (127 to 128 atoms): 143 to 168 s each on 8 vCPUs (AMD EPYC, AMD EPYC 9755).", "r²SCAN single points at the full cutoff, on the fine mesh with a search for lower electronic states, and on the coarse mesh, in our DFT code (127 atoms): 394 s on 32 vCPUs (AMD EPYC)."]}